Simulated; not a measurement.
{"formula": "FrRaBi", "space_group": "Pnma", "property": "electric field gradients and quadrupole couplings", "method": {"name": "r²SCAN+rVV10", "program": "dft", "known_error": "In our tests on 74 crystals, 83 quadrupole couplings of various elements lay typically 10% from the measured ones, and within 25% four times in five, though small ones can be far off."}, "notes": ["The gradients are for atoms at rest. Vzz is the tensor's principal value of largest size. A coupling is the size of eQVzz/h, for the isotope's tabulated quadrupole moment Q (Stone, IAEA, INDC(NDS)-0833, 2021, and for Bi arXiv:2503.19488). The gradients are calculated with harder PAW data than usual, which can change the gradients at elements other than Bi by about a tenth.", "Spin–orbit coupling is left out, which can move the gradients at and beside Bi. In our tests it moved some heavy elements' by next to nothing, and Bi's in Bi₂Se₃ by over half.", "The remaining notes are on the crystal's structure and ground state.", "Nearly all the compounds of Fr and Ra from which the hull is built are copies of like elements' compounds, so a missing competing phase is likelier than usual.", "The ground state's two gaps alone don't show whether spin–orbit coupling has inverted the bands.", "Without spin–orbit coupling, the gap in r²SCAN+rVV10 of a compound of Pb, Bi or Po can be far wider than the real one, as it is in PbTe and Bi₂Te₃.", "With spin–orbit coupling a gap in r²SCAN+rVV10 is usually too narrow, unless the bands are inverted, so it needn't be nearer the real one than the gap without."], "values": {"sites": {"Fr": {"Vzz_1e21_V_per_m2": 8.77, "asymmetry": 0.61}, "Ra": {"Vzz_1e21_V_per_m2": 10.2, "asymmetry": 0.37}, "Bi": {"Vzz_1e21_V_per_m2": 5.76, "asymmetry": 0.11, "Vzz_axis": "at 70° to its shortest bond (to Ra)", "isotope": "209Bi", "quadrupole_coupling_size_MHz": 58.8, "highest_NQR_line_MHz": 9.79}}}, "structure": {"cell": {"a": 9.955, "b": 6.026, "c": 10.568}, "sites": [["Fr", "4c", 0.0112, 0.25, 0.1743], ["Ra", "4c", 0.1535, 0.25, 0.5832], ["Bi", "4c", 0.2897, 0.25, 0.8991]], "relaxed_in": "r²SCAN+rVV10", "starting_structure": "a guess, made by putting other elements into another crystal's structure, with its cell estimated from like compounds, by learned potentials and a fit to DFT's volumes"}, "ground_state": {"method": "r²SCAN+rVV10", "program": "dft", "energy_above_hull_meV_per_atom": 0, "magnetic_order": "none"}, "notes_on_the_results": {"notes": ["Among the atoms of Bi, Vzz lies along 2 different directions.", "By Löwdin's projections, Bi's p orbital along the axis of Vzz holds 1.39 electrons, and the two across it 1.38 each on average. These counts move charge from anions to cations, so they compare only between sites with like neighbours, and to about 0.03 electron. In our tests an imbalance of under 0.2 electron followed the gradient poorly."]}, "run_times": {"this_property": ["r²SCAN+rVV10 single point with electric field gradients (12 atoms, 60 k-points, 800 eV cutoff): 35 s on 16 vCPUs (Intel Xeon).", "r²SCAN+rVV10 single point (12 atoms, 60 k-points): 1.8 min on 4 vCPUs (Intel Xeon).", "Together these used 16 vCPU-minutes."]}}